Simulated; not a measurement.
{"material": "amorphous Bi₆₇Zr₃₃ oxide", "family": "optical oxide films and glasses", "design": {"base": "Bi", "second": "Zr", "second_percent": 33, "third": null, "third_percent": 0, "fourth": null, "fourth_percent": 0}, "nominal_atomic_percent": {"Bi": 25.14, "O": 62.48, "Zr": 12.38}, "method": "One cell of this glass, which learned potentials quenched from the melt and DFT then relaxed. One cell's values scatter about the glass's. Springs kept the hot anions from pairing. So fast a quench leaves more disorder than a real glass has, and the composition may really crystallise or unmix. VASP then calculated the cells in r²SCAN+rVV10 at one k-point, without spin. A cell counts as relaxed if no force is over 0.15 eV/Å. A learned potential proposes how the ions follow a strain or a field, and directions in which it slides are pinned. That can leave one cell's modulus a fifth too high. The moduli are Voigt's averages, an upper bound. Neighbours are counted within 1.32 times the cation's usual distance to its three nearest anions, and their means are over the cations. The mean bond length averages each kind of bond's median. The formation energy is from the elements' crystals and molecules, whose runs had their own cutoff and k-meshes, with no correction. The electrons' responses are plain r²SCAN's. The spectrum is of independent electrons on a finer mesh, with the empty bands raised by HSE06's shift. Tauc's line is fitted where α is 30,000 to 200,000 per cm, and no gap is given where it ends well below the cells' lowest transitions. The index is at 633 nm, from ε∞ in a finite field, with that spectrum's dispersion.", "check_against_measurements": {"summary": "Against measurements on dense films and bulk glasses of oxides and oxynitrides, this method's mean error, and its root-mean-square error in a change, were: density 1% low and 5% (45 cases); Young's modulus 18% low and 21% (29 cases); index 1% high and 3% (34 cases); dielectric constant κ 3% low and 37% (76 cases); Tauc gap 13% low and 23% (31 cases, and 1 with no value). Over amorphous materials of all sorts, they were 1% high and 2% for 50 bond lengths, and 1% high and 13% for 53 coordination numbers. No formation energy or thermal conductivity was compared.", "properties": {"density": {"bar": "met", "least_change_taken_as_resolved": "12%"}, "Young's modulus": {"bar": "missed, with an error in a change of 21% (23% among films), against a bar of 11% and 64% for predicting no change", "least_change_taken_as_resolved": "26%"}, "refractive index": {"bar": "missed, with an error in a change of 4.1% among films, against a bar of 3.5% and 19% for predicting no change", "least_change_taken_as_resolved": "7%"}, "dielectric constant κ": {"bar": "missed, with an error in a change of 37% (45% among films), against a bar of 15% and 90% for predicting no change", "least_change_taken_as_resolved": "57%"}, "Tauc gap": {"bar": "missed, with an error in a change of 23%, against a bar of 9% and 39% for predicting no change", "least_change_taken_as_resolved": "26%"}, "mean bond length": {"bar": "missed, with an error in a change of 2.7% among films, against a bar of 2% and 22% for predicting no change", "least_change_taken_as_resolved": "4%"}, "mean coordination number": {"bar": "missed, with an error in a change of 13% (15% among films), against a bar of 10% and 69% for predicting no change", "least_change_taken_as_resolved": "17%"}}}, "atoms_in_the_cell": {"Bi": 24, "O": 60, "Zr": 12}, "density_g_per_cm3": 7.487, "youngs_modulus_gpa": 60.759, "mean_coordination": 5.361, "mean_bond_length_angstrom": 2.221, "formation_energy_ev_per_atom": -2.173, "bulk_modulus_gpa": 48.216, "shear_modulus_gpa": 23.55, "failures": [], "structure_from_the_learned_potential": {"cubic_cell_side_angstrom": 11.792, "positions_angstrom": {"Bi": [[9.825, 5.917, 5.413], [4.43, 0.471, 7.171], [7.25, 11.498, 10.08], [0.889, 0.366, 6.932], [0.111, 2.495, 3.951], [11.006, 0.821, 0.685], [7.961, 9.277, 6.483], [6.034, 5.976, 5.633], [7.573, 3.606, 7.743], [9.355, 9.21, 11.422], [8.592, 1.565, 5.033], [6.373, 2.974, 11.549], [5.219, 2.637, 4.357], [3.705, 5.675, 8.102], [11.08, 6.893, 9.064], [11.18, 4.298, 11.494], [4.13, 9.386, 10.168], [0.44, 6.249, 2.536], [10.537, 10.297, 3.395], [7.543, 7.958, 2.281], [1.99, 6.782, 11.256], [0.549, 3.966, 7.761], [4.166, 8.845, 6.579], [7.911, 6.354, 10.39]], "O": [[2.101, 9.022, 10.728], [8.154, 5.134, 6.351], [2.131, 2.454, 11.258], [0.331, 0.027, 4.151], [5.813, 5.354, 7.72], [8.51, 7.302, 0.366], [6.794, 5.035, 0.965], [6.188, 8.118, 6.645], [11.582, 10.306, 1.599], [9.936, 4.653, 1.337], [3.859, 6.625, 6.177], [4.393, 3.417, 0.841], [2.924, 11.76, 5.715], [10.939, 5.452, 7.208], [2.46, 0.123, 1.481], [7.03, 0.868, 3.733], [4.285, 10.435, 8.233], [8.379, 6.269, 3.297], [0.713, 2.243, 6.069], [2.151, 9.779, 3.008], [4.778, 9.064, 3.868], [10.441, 2.274, 10.907], [11.663, 6.925, 11.232], [8.697, 11.726, 11.759], [9.391, 7.821, 6.126], [4.522, 4.207, 5.568], [4.505, 6.35, 3.626], [9.515, 0.267, 2.774], [2.095, 1.973, 3.317], [7.826, 2.004, 9.763], [1.552, 5.021, 1.15], [6.402, 10.724, 1.929], [1.027, 5.465, 9.301], [2.027, 6.967, 3.788], [3.873, 9.584, 1.039], [3.585, 11.516, 10.853], [9.126, 9.262, 1.93], [9.045, 3.276, 3.948], [3.433, 4.101, 3.041], [9.013, 7.854, 9.495], [4.21, 6.801, 1.117], [9.071, 11.381, 8.956], [4.405, 0.1, 3.175], [9.446, 2.481, 7.445], [3.751, 7.826, 8.526], [9.739, 5.282, 9.964], [5.739, 10.972, 5.981], [2.528, 0.953, 8.231], [0.883, 4.6, 3.996], [6.869, 2.472, 6.001], [7.707, 9.58, 4.39], [0.281, 2.598, 1.494], [7.327, 9.535, 10.941], [0.682, 11.452, 11.263], [1.649, 7.871, 1.332], [6.304, 4.112, 3.365], [0.059, 1.072, 8.891], [7.776, 2.51, 1.328], [2.066, 4.861, 6.628], [5.99, 0.89, 0.298]], "Zr": [[1.932, 0.84, 10.221], [4.478, 11.484, 1.128], [7.726, 0.463, 1.705], [1.656, 10.015, 0.851], [3.5, 8.027, 2.65], [9.786, 1.44, 9.137], [5.948, 10.667, 4.012], [4.94, 5.136, 1.969], [2.328, 11.673, 3.659], [8.265, 4.375, 2.388], [2.853, 5.255, 4.701], [2.331, 3.066, 1.483]]}}, "structure_relaxed_by_dft": {"cubic_cell_side_angstrom": 11.618, "positions_angstrom": {"Bi": [[9.8, 5.901, 5.178], [4.499, 0.56, 7.163], [7.195, 11.167, 9.971], [0.959, 0.273, 6.721], [0.029, 2.496, 3.919], [10.813, 0.736, 0.729], [8.082, 9.108, 6.698], [6.01, 5.85, 5.46], [7.758, 3.957, 7.906], [10.049, 8.734, 0.013], [8.442, 1.517, 5.219], [6.473, 2.929, 11.253], [5.185, 2.451, 4.417], [3.734, 5.551, 7.984], [10.492, 6.607, 8.732], [11.009, 4.177, 11.54], [4.04, 9.238, 10.024], [0.349, 6.262, 2.527], [10.202, 9.911, 3.547], [7.388, 7.53, 1.954], [1.794, 6.729, 11.038], [0.568, 3.785, 7.743], [4.234, 8.759, 6.416], [7.045, 7.039, 9.861]], "O": [[1.719, 8.919, 10.633], [8.151, 5.254, 6.268], [1.959, 2.574, 10.986], [0.388, 0.012, 4.315], [5.852, 5.345, 7.672], [8.299, 7.376, 11.581], [6.819, 5.251, 1.131], [6.243, 7.996, 6.427], [11.34, 9.958, 1.575], [9.953, 4.735, 1.711], [3.854, 6.531, 6.067], [4.334, 3.321, 0.767], [2.983, 0.047, 5.667], [10.817, 5.267, 7.022], [2.442, 0.24, 1.465], [6.968, 0.905, 3.659], [4.329, 10.322, 8.137], [8.093, 6.118, 3.445], [0.658, 2.243, 6.027], [2.18, 9.673, 2.99], [4.829, 8.901, 3.842], [10.255, 2.133, 10.764], [11.219, 6.896, 11.378], [8.592, 11.212, 0.003], [9.643, 7.858, 5.957], [4.41, 4.123, 5.505], [4.548, 6.259, 3.524], [9.382, 0.084, 2.75], [2.039, 1.992, 3.281], [7.662, 1.838, 9.686], [1.321, 4.945, 1.04], [6.385, 10.539, 1.828], [0.641, 5.401, 9.391], [2.043, 6.909, 3.802], [3.825, 9.481, 0.99], [3.58, 11.479, 10.701], [9.363, 8.428, 2.057], [8.981, 3.207, 4.076], [3.22, 4.179, 2.89], [8.417, 7.946, 8.599], [4.129, 6.693, 1.01], [8.901, 11.128, 8.649], [4.43, 0.091, 3.141], [9.414, 2.476, 7.363], [3.846, 7.67, 8.407], [9.0, 5.213, 9.357], [5.725, 10.855, 5.896], [2.536, 1.091, 8.092], [0.763, 4.581, 4.034], [6.745, 2.482, 5.995], [7.948, 9.711, 4.312], [0.208, 2.612, 1.423], [6.314, 9.031, 10.26], [0.66, 11.324, 11.135], [1.641, 7.746, 1.368], [6.173, 3.884, 3.258], [0.061, 0.943, 8.75], [7.9, 2.532, 1.214], [2.014, 4.812, 6.625], [6.007, 0.948, 0.291]], "Zr": [[1.901, 0.895, 10.039], [4.457, 11.377, 1.103], [7.674, 0.472, 1.704], [1.647, 9.892, 0.848], [3.491, 7.908, 2.615], [9.687, 1.322, 8.977], [6.075, 10.456, 3.966], [4.864, 5.035, 1.886], [2.35, 11.553, 3.643], [8.164, 4.244, 2.499], [2.768, 5.179, 4.673], [2.319, 2.998, 1.434]]}}, "run_times": ["melt and quench on the learned potential PET-MAD-S 1.6 (with VASP's single points, to correct its pressure), 6 runs (96 to 104 atoms): 3,974 to 6,617 s each on 4 vCPUs (AMD EPYC, Intel Xeon).", "r²SCAN+rVV10 relaxation in VASP, 6 runs (96 to 104 atoms): 923 to 3,665 s each on 16 vCPUs (AMD EPYC, Intel Xeon).", "r²SCAN response to a field in VASP, 4 runs (96 to 104 atoms): 1,089 to 9,413 s each on 16 vCPUs (AMD EPYC, Intel Xeon).", "r²SCAN response to a field in VASP (again, by damped steps, as the Born charges had missed their sum rule), with no result, 2 runs: 2,409 to 3,674 s each on 16 vCPUs (AMD EPYC, Intel Xeon).", "r²SCAN+rVV10 elastic constants in VASP, 6 runs (96 to 104 atoms): 787 to 1,569 s each on 16 vCPUs (AMD EPYC, Intel Xeon).", "HSE06 levels in VASP, 4 runs (96 to 104 atoms): 333 to 404 s each on 16 vCPUs (AMD EPYC, Intel Xeon).", "r²SCAN optical spectrum in VASP, 4 runs (96 to 104 atoms): 634 to 971 s each on 16 vCPUs (AMD EPYC, Intel Xeon).", "r²SCAN response to a field in VASP (again, by damped steps, as the Born charges had missed their sum rule), 2 runs (101 to 104 atoms): 2,618 to 4,024 s each on 16 vCPUs (AMD EPYC, Intel Xeon).", "r²SCAN+rVV10 force constants in VASP, 2 runs (101 to 104 atoms): 788 to 1,597 s each on 16 vCPUs (AMD EPYC)."]}